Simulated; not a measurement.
{"formula": "PbBPO5", "space_group": "P3_121", "property": "Seebeck coefficient against doping and temperature", "of": {"carriers": "holes"}, "method": {"name": "Boltzmann equation at a constant relaxation time, on r²SCAN's bands with spin–orbit coupling", "program": "The DFT code and BoltzTraP2 26.3.1", "known_error": "In our only tests with gaps over 1 eV in r²SCAN, on three oxides and TiCoSb, whose gaps reach 2.2 eV, it fell short of all 14 measured coefficients, typically by a third."}, "notes": ["BoltzTraP2 interpolated the bands from 92 k-points that symmetry leaves distinct, and misses further points near the edges by about 1 meV.", "Each mass is that of one parabolic band with as many holes and the same conductivity or Seebeck coefficient.", "While one sign of carrier conducts, the coefficient depends on how the relaxation time changes with energy, and not on its length. The second set of values has scattering in proportion to the density of states, which in doped crystals missed measurements by more, nearly always falling short, and sometimes had the wrong sign.", "The highest power factor is sought among the dopings of 10¹⁷ to 10²¹ per cm³ that give the coefficient the carriers' own sign, and leave the Fermi level within 0.5 eV of the gap.", "Doping only moves the Fermi level in the static crystal's bands, which is crude at 10²¹ per cm³. Phonon drag and polarons are left out, and whether the crystal can be so doped or so heated isn't calculated.", "The remaining notes are on the crystal's structure and ground state.", "The gap in r²SCAN is typically 20 to 30% too narrow, by our tests.", "With spin–orbit coupling a gap in r²SCAN is usually too narrow, so it needn't be nearer the real one than the gap without."], "caution": "Some of these results are doubtful; see the notes after them.", "values": {"net_doping_per_cm3": [1e+18, 1e+19, 1e+20, 1e+21], "seebeck_coefficient_microvolt_per_K": {"300 K": [698, 500, 301, 94], "600 K": [737, 538, 339, 136], "900 K": [770, 572, 374, 175]}, "seebeck_coefficient_with_scattering_by_density_of_states_microvolt_per_K": {"300 K": [700, 502, 304, 100], "600 K": [729, 531, 332, 121], "900 K": [752, 553, 354, 150]}, "seebeck_coefficient_by_axis_microvolt_per_K": {"a": {"300 K": [681, 483, 286, 119], "600 K": [805, 607, 411, 233], "900 K": [869, 670, 473, 280]}, "c": {"300 K": [700, 501, 302, 93], "600 K": [730, 532, 333, 125], "900 K": [756, 557, 358, 156]}}, "conductivity_over_relaxation_time_1e18_per_ohm_m_s": {"300 K": [0.013, 0.12, 1.2, 11], "600 K": [0.0095, 0.095, 0.94, 8.1], "900 K": [0.007, 0.07, 0.69, 6.0]}, "conductivity_over_relaxation_time_by_axis_1e18_per_ohm_m_s": {"a": {"300 K": [0.0013, 0.013, 0.13, 1.0], "600 K": [0.0012, 0.012, 0.12, 1.2], "900 K": [0.0014, 0.014, 0.14, 1.4]}, "c": {"300 K": [0.035, 0.35, 3.5, 31], "600 K": [0.026, 0.26, 2.6, 22], "900 K": [0.018, 0.18, 1.8, 15]}}, "fermi_level_below_the_valence_band_top_eV": {"300 K": [-0.16, -0.1, -0.04, 0.05], "600 K": [-0.36, -0.24, -0.12, 0.02], "900 K": [-0.58, -0.4, -0.22, -0.03]}, "conductivity_mass_in_electron_masses": {"300 K": [2.3, 2.3, 2.3, 2.5], "600 K": [3.0, 3.0, 3.0, 3.5], "900 K": [4.0, 4.0, 4.1, 4.7]}, "seebeck_mass_in_electron_masses": {"300 K": [4.9, 4.9, 4.8, 3.4], "600 K": [3.3, 3.3, 3.2, 2.7], "900 K": [2.8, 2.8, 2.8, 2.6]}, "highest_power_factor_over_relaxation_time_1e10_W_per_m_K2_s": {"300 K": 15, "600 K": 17, "900 K": 19}, "doping_at_that_power_factor_per_cm3": {"300 K": 4e+20, "600 K": 5e+20, "900 K": 8e+20}, "seebeck_coefficient_at_that_power_factor_microvolt_per_K": {"300 K": 186, "600 K": 195, "900 K": 195}, "gap_of_these_bands_eV": 4.42}, "structure": {"cell": {"a": 6.929, "c": 6.875}, "sites": [["Pb", "3a", 0.3897, 0, "1/3"], ["B", "3a", 0.902, 0, "1/3"], ["P", "3b", 0.4009, 0, "5/6"], ["O", "3b", 0.9564, 0, "5/6"], ["O", "6c", 0.1381, 0.5824, 0.3102], ["O", "6c", 0.1473, 0.3328, 0.0396]], "relaxed_in": "r²SCAN", "starting_structure": "a calculated one from the Materials Project"}, "ground_state": {"method": "r²SCAN", "program": "dft", "energy_above_hull_meV_per_atom": 0, "magnetic_order": "none"}, "notes_on_the_results": {"notes": ["The bands have a gap of 4.42 eV, against a gap of 5.02 eV without spin–orbit coupling.", "Within 0.3 eV of their top, the valence bands have maxima at a point near k = (0.15, 0.13, 0) (one valley, in one spin–orbit branch), at Γ (one valley, in one spin–orbit branch, 0.01 eV lower), at H (2 valleys, 0.12 eV lower), at M (3 valleys, 0.24 eV lower) and further off at other points. Here k is in the reciprocal axes of the conventional cell. Valleys with a barrier of under 15 meV between them count as one. Where the coupling parts the spins, a valley that is named for a point may lie beside it.", "The values without an axis are for grains of all orientations side by side. It can conduct under 5% as well in the plane of a and b as it does at best, so the coefficient there is of little use."]}, "run_times": {"this_property": ["r²SCAN+SOC single point with band energies, 3 runs (24 atoms, 48 k-points): from 16 s (bands at 5 k-points) to 50 s (bands at 103 k-points) on 16 vCPUs (AMD EPYC), summing to 94 s.", "BoltzTraP2, band interpolation and Boltzmann transport (24 atoms, 24 bands, 92 irreducible k-points): 6 s on 4 vCPUs (AMD EPYC).", "BoltzTraP2, band interpolation and search for valleys (24 atoms, 24 bands, 92 irreducible k-points): 2 s on 4 vCPUs (AMD EPYC).", "Together these used 26 vCPU-minutes."]}}